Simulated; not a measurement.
{"formula": "CsAcMgS3", "space_group": "P2_1/m", "property": "orbital make-up of the electronic states", "method": {"name": "r²SCAN+rVV10, with Löwdin's projections of the states", "program": "our DFT code", "known_error": "In our tests on 61 crystals, our DFT code and VASP agreed within 0.05 eV on a centre and 1 point on a share nine times in ten, but another choice of orbitals often changes a share by 10 to 60% of itself, and typically moves a centre by 0.1 eV, or by 0.3 for an early metal's d and 0.7 for a metal's p."}, "notes": ["Our DFT code projects the states on free atoms' orbitals, made orthogonal by Löwdin's method, and our own script averages over energy, so counts and shares are approximate.", "A shell's centre is the mean energy of the middle 80% of its filled states, over all its element's atoms, and its marks are the means around their 10% and 90% points. Its count includes its share of the bonds, so a formally empty shell has one too.", "Energies are from the valence-band top, and states are counted down to −12 eV, or −17 for Cs 5p, Ac 6d and S 3p. A shell may have gaps between its marks, so its centre is a mean and needn't be a level. Weight in a distant band can pull a mark far out, and the centre too.", "The shares of the highest filled and the lowest empty state are means over any states that are degenerate with them. Those within 0.3 eV can differ, since a flatter band nearby can outweigh that state.", "The rest of the states lies in shells that aren't named, such as most elements' outer s, or in no orbital, as between the atoms. Most metals' empty p shells aren't projected on, so their neighbours' counts and shares take in part of that weight.", "The empty d shell of Cs isn't projected on, so the other atoms' shares take in part of that weight.", "The d shell of Ac is wide enough to take in part of the neighbours' states, so its weight in the filled states can be too high.", "The f shell of Ac is empty in the free atom, so its count is mixed in from other states, and its weight in the filled states depends much on the projection.", "These states are calculated without spin–orbit coupling, which would split Cs 5p.", "The remaining notes are on the crystal's structure and ground state.", "The gap in r²SCAN+rVV10 is typically 20 to 30% too narrow, by our tests."], "values": {"filled_shells": {"Cs 5p": {"electrons_per_atom": 6.0, "centre_eV": -7.3, "lower_mark_eV": -7.5, "upper_mark_eV": -7.2}, "Ac 6d": {"electrons_per_atom": 1.8, "centre_eV": null, "lower_mark_eV": null, "upper_mark_eV": -0.6}, "Ac 5f": {"electrons_per_atom": 0.5, "centre_eV": -1.89, "lower_mark_eV": -10.1, "upper_mark_eV": -0.2}, "S 3p": {"electrons_per_atom": 5.0, "centre_eV": -1.13, "lower_mark_eV": -2.6, "upper_mark_eV": -0.2}}, "shares_within_0.3_eV_of_the_valence_band_top_percent": {"S 3p": 89, "Ac 5f": 5, "Ac 6d": 2, "the rest": 4}, "shares_within_0.3_eV_of_the_conduction_band_bottom_percent": {"Ac 6d": 61, "S 3p": 9, "Ac 5f": 2, "the rest": 29}, "shares_of_the_highest_filled_state_percent": {"S 3p": 91, "Ac 5f": 5, "the rest": 3}, "shares_of_the_lowest_empty_state_percent": {"Ac 6d": 64, "S 3p": 7, "Ac 5f": 1, "the rest": 28}}, "structure": {"cell": {"a": 9.622, "b": 4.382, "c": 9.945, "beta": 104.25}, "sites": [["Cs", "2e", 0.1878, 0.25, 0.2208], ["Mg", "2e", 0.0815, 0.25, 0.6038], ["Ac", "2e", 0.6607, 0.25, 0.151], ["S", "2e", 0.1276, 0.25, 0.8509], ["S", "2e", 0.5466, 0.25, 0.8485], ["S", "2e", 0.831, 0.25, 0.4672]], "relaxed_in": "r²SCAN+rVV10", "starting_structure": "a calculated one from the Alexandria database"}, "ground_state": {"method": "r²SCAN+rVV10", "program": "our DFT code", "energy_above_hull_meV_per_atom": 77, "magnetic_order": "none"}, "notes_on_the_results": {"notes": ["Part of Ac 6d lies far down, among the s bands, which pull its lower mark down to −10.9 eV, and can pull its centre too, which comes out at −2.90 eV, so neither is given as a value.", "The highest energy at which Cs 5p holds most of the states is −7.09 eV, and the next band begins 3.65 eV above that."]}, "run_times": {"this_property": ["Our DFT code, r²SCAN+rVV10 single point with density of states (12 atoms, 54 k-points, 468-point k-mesh for the density of states): 84 s on 16 vCPUs (Intel Xeon)."]}}